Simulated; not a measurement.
{"formula": "LiZnPO4", "space_group": "Cc", "property": "the electronic and static permittivities, Born charges and optical vibrations at Γ", "method": {"name": "the dielectric response, starting from the crystal as relaxed in revPBE", "program": "our DFT code", "run_in": "revPBE", "as_run": ["Our DFT code calculated the response to a field and the vibrations at Γ by perturbation theory in revPBE, for the relaxed crystal."], "by_quantity": ["birefringence: revPBE, of the electrons alone, at long wavelengths; in size", "refractive index: revPBE, of the electrons alone, at long wavelengths"], "in_general": "Perturbation theory gives the electronic permittivity and, except in most magnets, the Born charges. Where it can't take the ground state's functional, another stands in. Harmonic vibrations give the ions' part. Against measurements, r²SCAN's electronic permittivity was typically 5% off (HSE06's 2%), at worst 31% high or 66% low, and the top frequency 3%. Across 120 crystals, r²SCAN's static permittivity was typically 4% off below 20, and 21% above. Our DFT code gives the electrons' response and force constants. A repeat uses VASP. Our own scripts take slopes where runs give only forces or Berry phases, impose symmetry and sum rules, find the modes, and apply Gonze and Lee's formulas."}, "notes": ["Our DFT code calculated the response to a field and the vibrations at Γ by perturbation theory in revPBE, for the relaxed crystal."], "values": {"electronic_permittivity": 2.63, "static_permittivity": 6.2, "refractive_index": 1.621, "birefringence": 0.011, "lowest_optical_vibration_at_Γ_in_cm⁻¹": 50, "highest_vibration_at_Γ_without_the_longitudinal_shift_in_cm⁻¹": 1067, "highest_vibration_at_Γ_with_the_longitudinal_shift_in_cm⁻¹": 1077}, "structure": {"cell": {"a": 17.682, "b": 10.001, "c": 17.592, "beta": 110.94}, "sites": [["Li", "4a", 0, 0.0259, 0], ["Li", "4a", 0.0272, 0.4458, 0.4982], ["Li", "4a", 0.0326, 0.3149, 0.7479], ["Li", "4a", 0.0633, 0.2163, 0.2498], ["Li", "4a", 0.2462, 0.2783, 0.9978], ["Li", "4a", 0.2803, 0.1989, 0.4987], ["Li", "4a", 0.283, 0.0652, 0.7486], ["Li", "4a", 0.3128, 0.4651, 0.2495], ["Zn", "4a", 0.1228, 0.2185, 0.6228], ["Zn", "4a", 0.1536, 0.3104, 0.1233], ["Zn", "4a", 0.1589, 0.4444, 0.3734], ["Zn", "4a", 0.1828, 0.0278, 0.8723], ["Zn", "4a", 0.3733, 0.0305, 0.1226], ["Zn", "4a", 0.4027, 0.4372, 0.6236], ["Zn", "4a", 0.4065, 0.3027, 0.8732], ["Zn", "4a", 0.4359, 0.2203, 0.3738], ["P", "4a", 0.1909, 0.0262, 0.0609], ["P", "4a", 0.2164, 0.4451, 0.5618], ["P", "4a", 0.2178, 0.3041, 0.8105], ["P", "4a", 0.2461, 0.2214, 0.3119], ["P", "4a", 0.4388, 0.2773, 0.0607], ["P", "4a", 0.4681, 0.1959, 0.5624], ["P", "4a", 0.4698, 0.0545, 0.8105], ["P", "4a", 0.4941, 0.4728, 0.312], ["O", "4a", 0.0061, 0.1814, 0.8246], ["O", "4a", 0.0166, 0.2561, 0.6359], ["O", "4a", 0.0436, 0.3954, 0.077], ["O", "4a", 0.0483, 0.3612, 0.3257], ["O", "4a", 0.0716, 0.0329, 0.3022], ["O", "4a", 0.1151, 0.0383, 0.5716], ["O", "4a", 0.1399, 0.3574, 0.5497], ["O", "4a", 0.1454, 0.4023, 0.7955], ["O", "4a", 0.1696, 0.2556, 0.2357], ["O", "4a", 0.1763, 0.1801, 0.0481], ["O", "4a", 0.1989, 0.4681, 0.9832], ["O", "4a", 0.208, 0.0336, 0.4865], ["O", "4a", 0.2016, 0.21, 0.7355], ["O", "4a", 0.2277, 0.2128, 0.8859], ["O", "4a", 0.2337, 0.4575, 0.1356], ["O", "4a", 0.2318, 0.2846, 0.3872], ["O", "4a", 0.2558, 0.067, 0.3246], ["O", "4a", 0.2678, -0.0038, 0.1379], ["O", "4a", 0.2921, 0.3544, 0.5765], ["O", "4a", 0.2969, 0.387, 0.8263], ["O", "4a", 0.3238, 0.2787, 0.3013], ["O", "4a", 0.3635, 0.213, 0.0725], ["O", "4a", 0.3913, 0.108, 0.5487], ["O", "4a", 0.3965, 0.1508, 0.7959], ["O", "4a", 0.418, 0.4951, 0.7351], ["O", "4a", 0.4261, 0.4318, 0.0494], ["O", "4a", 0.4525, 0.2204, 0.9836], ["O", "4a", 0.4529, 0.0395, 0.2354], ["O", "4a", 0.4533, 0.2863, 0.4858], ["O", "4a", 0.4823, 0.0357, 0.387], ["O", "4a", 0.4776, 0.4648, 0.8862], ["O", "4a", 0.4839, 0.291, 0.6371]], "relaxed_in": "revPBE", "starting_structure": "a measured one from the Crystallography Open Database"}, "notes_on_the_results": {"notes": ["Electronic permittivity ε∞, with the ions held: 2.62 along b, and from 2.61 to 2.65 in the plane of a and c, with a mean of 2.63. Well below the gap and above the vibrations, the mean gives a refractive index of 1.621, and the birefringence is 0.011.", "Born charges in e, as means over directions, with their range over an element's sites: Li +1.09 to +1.10, Zn +2.15 to +2.17, P +3.23 to +3.26, O −1.65 to −1.60.", "Static permittivity, with the ions free and the cell held: 6.26 along b, and from 5.92 to 6.44 in the plane of a and c, with a mean of 6.21. Of the 3.58 that the ions add to the mean, 0.20 comes from the vibration at 188 cm⁻¹ (kinetic energy 53% O and 36% Zn). The lowest vibration that adds 0.1 or more is at 155 cm⁻¹ (62% O and 27% Zn), and adds 0.14. The polar vibrations' mean frequency, weighted by what each adds and taken over inverse squares, is 246 cm⁻¹. That leaves out those under 113 cm⁻¹, which together add only 0.09.", "Optical vibrations at Γ, without the longitudinal shift, run from 50 to 1067 cm⁻¹, and number 333. The lowest one's kinetic energy is 44% Zn, 35% O and 17% P, and the highest one's 56% O and 43% P. With the field that a long polar wave brings, the highest frequency in any direction is 1077 cm⁻¹."]}, "run_times": {"this_calculation": ["Our DFT code, revPBE DFPT Γ-point phonons, permittivity and Born charges with their ground state (112 atoms, 9 k-points, further k-points of its own for the field's response): 67 min on 16 vCPUs (Intel Xeon)."]}}